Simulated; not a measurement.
{"formula": "Sc3As", "space_group": "I-4", "property": "orbital make-up of the electronic states", "method": {"name": "r²SCAN, with Löwdin's projections of the states", "program": "our DFT code", "known_error": "In our tests on 61 crystals, our DFT code and VASP agreed within 0.05 eV on a centre and 1 point on a share nine times in ten, but another choice of orbitals often changes a share by 10 to 60% of itself, and typically moves a centre by 0.1 eV, or by 0.3 for an early metal's d and 0.7 for a metal's p."}, "notes": ["Our DFT code projects the states on free atoms' orbitals, made orthogonal by Löwdin's method, and our own script averages over energy, so counts and shares are approximate.", "A shell's centre is the mean energy of the middle 80% of its filled states, over all its element's atoms, and its marks are the means around their 10% and 90% points. Its count includes its share of the bonds, so a formally empty shell has one too.", "Energies are from the Fermi level, and states are counted down to −17 eV. A shell may have gaps between its marks, so its centre is a mean and needn't be a level. Weight in a distant band can pull a mark far out, and the centre too.", "Densities of states are of both spins, and are converged to about 5%, except beside narrow peaks and in dips. Those at the Fermi level are averaged over about 0.1 eV, so beside a steep edge they take in its tail.", "The rest of the states lies in shells that aren't named, such as most elements' outer s, or in no orbital, as between the atoms. Most metals' empty p shells aren't projected on, so their neighbours' counts and shares take in part of that weight.", "The d shell of Sc is wide enough to take in part of the neighbours' states, so its weight in the filled states and at the Fermi level can be too high.", "The remaining notes are on the crystal's structure and ground state.", "r²SCAN can give a metal moments that are too large, or that the real one lacks, and can choose the wrong order."], "caution": "The crystal's structure or ground state is in some doubt; see the notes after the results.", "values": {"filled_shells": {"Sc 3d": {"electrons_per_atom": 1.9, "centre_eV": -1.27, "lower_mark_eV": -4.5, "upper_mark_eV": -0.2}, "As 4s": {"electrons_per_atom": 1.6, "centre_eV": -11.6, "lower_mark_eV": -11.9, "upper_mark_eV": -10.2}, "As 4p": {"electrons_per_atom": 4.1, "centre_eV": -3.73, "lower_mark_eV": -4.9, "upper_mark_eV": -2.3}}, "states_at_the_fermi_level_per_eV_per_atom": 0.81, "mean_states_per_eV_per_atom_in_ranges_from_the_fermi_level": {"−1.5 to 0 eV": 0.91, "−0.3 to 0 eV": 0.91, "0 to 0.3 eV": 1.0, "0 to 1.5 eV": 0.99}, "shares_at_the_fermi_level_percent": {"Sc 3d": 86, "As 4p": 2, "the rest": 11}, "states_at_the_fermi_level_per_eV_per_atom_of_its_element": {"Sc 3d": 0.93, "As 4s": 0.011, "As 4p": 0.076}}, "structure": {"cell": {"a": 11.15, "c": 5.488}, "sites": [["Sc", "8g", 0.0339, 0.1397, 0.2291], ["Sc", "8g", 0.0831, 0.61, 0.002], ["Sc", "8g", 0.175, 0.7163, 0.5043], ["As", "8g", 0.0459, 0.1987, 0.7248]], "relaxed_in": "r²SCAN", "starting_structure": "a calculated one from the Alexandria database"}, "ground_state": {"method": "r²SCAN", "program": "our DFT code", "energy_above_hull_meV_per_atom": 33, "magnetic_order": "antiferromagnetic", "kind_of_order_is_decided_in_this_method": false}, "notes_on_the_results": {"notes": ["Within 1.5 eV of the Fermi level the density of states, per eV and atom and averaged over about 0.1 eV, is highest (1.40) at −0.55 eV. It stays above half of that from −1.08 to +0.68 eV. Within 1.5 eV of the Fermi level it is lowest (0.39) at the lower end of that range.", "The remaining notes are on the crystal's structure and ground state.", "Another structure of this formula, one built by analogy with a form of Sc₃P, in space group Pnma, lies 27 meV per atom below the crystal.", "The magnetic order is undecided, since the lowest states are too close to rank with confidence."]}, "run_times": {"this_property": ["Our DFT code, r²SCAN single point with density of states (16 atoms, 7×7×7 k-mesh, 13×13×13 k-mesh for the density of states, spin-polarised): 33 min on 32 vCPUs (Intel Xeon).", "Our DFT code, r²SCAN single point with density of states, 2 runs (16 atoms, 11×11×11 k-mesh, 13×13×13 k-mesh for the density of states, spin-polarised): 68 min to 2.3 h each on 16 vCPUs (Intel Xeon).", "Together these used 72 vCPU-hours."]}}